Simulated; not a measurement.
{"formula": "Gd3Mn2C6", "space_group": "P6_3/m", "property": "plasma frequency and Fermi velocity", "method": {"name": "r²SCAN", "program": "The DFT code and BoltzTraP2 26.3.1", "known_error": "In our tests on 28 metals, its plasma frequencies missed the measured ones by 13% in the median and were mostly too high, most of all in the magnets Fe and FeSn, at 1.7 and 2.6 times the measured."}, "notes": ["BoltzTraP2 interpolated the bands from 616 irreducible k-points. The sums over the Fermi surface are at 300 K, without spin–orbit coupling. The plasma frequency is Drude's, unscreened. All electrons are taken to have one mean free path λ, which isn't calculated. Correlations that make electrons heavier are left out.", "These are the figures of the magnetic order that is given, and can change much with that order.", "The remaining notes are on the crystal's structure and ground state.", "r²SCAN can give a metal moments that are too large, or that the real one lacks, and can choose the wrong order."], "structure": {"cell": {"a": 8.151, "c": 5.05}, "sites": [["Gd", "6h", 0.3828, 0.0681, 0.25], ["Mn", "2b", 0, 0, 0], ["Mn", "2c", "1/3", "2/3", 0.25], ["C", "6h", 0.0376, 0.8091, 0.25], ["C", "6h", 0.1374, 0.7171, 0.25]], "relaxed_in": "r²SCAN", "starting_structure": "a calculated one from the Materials Project"}, "values": {"plasma_frequency_eV": 2.3, "rms_fermi_velocity_1e5_m_per_s": 3.52, "resistivity_times_mean_free_path_1e-16_ohm_m2": 35.2, "lowest_plasma_frequency_eV": 1.86, "highest_plasma_frequency_eV": 2.49, "resistivity_times_mean_free_path_along_best_axis_1e-16_ohm_m2": 30.5, "resistivity_times_mean_free_path_along_worst_axis_1e-16_ohm_m2": 51.0, "spin_polarisation_of_current_percent": 18}, "ground_state": {"method": "r²SCAN", "program": "dft", "energy_above_hull_meV_per_atom": 9, "magnetic_order": "ferrimagnetic"}, "notes_on_the_results": {"notes": ["The plasma frequency is 2.49 eV in the ab plane and 1.86 along c, with a root mean square of 2.30.", "The resistivity times λ is 30.5 × 10⁻¹⁶ Ω m² in the ab plane and 51.0 along c, with a harmonic mean of 35.2.", "The mean plasma frequency is 1.76 eV for the majority spin and 1.47 eV for the minority spin, which add in squares. In these sums the two spins have 0.12 and 0.09 states per eV and atom, with root-mean-square velocities of 3.59 and 3.43 × 10⁵ m/s. With one relaxation time, the current's spin polarisation is 18%, in favour of the majority spin."]}, "run_times": {"this_property": ["r²SCAN single point with band energies, 12 runs (22 atoms, 360 k-points, spin-polarised): from 37 s (bands at 40 k-points) to 86 s (bands at 160 k-points) on 16 vCPUs (AMD EPYC), summing to 12 min.", "BoltzTraP2, band interpolation and Boltzmann transport, 4 runs (22 atoms): from 3 s (9 bands, 40 irreducible k-points) to 5 s (9 bands, 616 irreducible k-points) on 4 vCPUs (AMD EPYC), summing to 17 s.", "Together these used 3.2 vCPU-hours."]}}